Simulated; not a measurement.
{"formula": "TaNb6W", "space_group": "Amm2", "property": "orbital make-up of the electronic states", "method": {"name": "r²SCAN, with Löwdin's projections of the states", "program": "our DFT code", "known_error": "In our tests on 61 crystals, our DFT code and VASP agreed within 0.05 eV on a centre and 1 point on a share nine times in ten, but another choice of orbitals often changes a share by 10 to 60% of itself, and typically moves a centre by 0.1 eV, or by 0.3 for an early metal's d and 0.7 for a metal's p."}, "notes": ["Our DFT code projects the states on free atoms' orbitals, made orthogonal by Löwdin's method, and our own script averages over energy, so counts and shares are approximate.", "A shell's centre is the mean energy of the middle 80% of its filled states, over all its element's atoms, and its marks are the means around their 10% and 90% points. Its count includes its share of the bonds, so a formally empty shell has one too.", "Energies are from the Fermi level, and states are counted down to −17 eV. A shell may have gaps between its marks, so its centre is a mean and needn't be a level. Weight in a distant band can pull a mark far out, and the centre too.", "Densities of states are of both spins, and are converged to about 5%, except beside narrow peaks and in dips. Those at the Fermi level are averaged over about 0.1 eV, so beside a steep edge they take in its tail.", "The rest of the states lies in shells that aren't named, such as most elements' outer s, or in no orbital, as between the atoms. Most metals' empty p shells aren't projected on, so their neighbours' counts and shares take in part of that weight.", "These states are calculated without spin–orbit coupling, which would split Ta 5d and W 5d."], "values": {"filled_shells": {"Ta 5d": {"electrons_per_atom": 3.9, "centre_eV": -1.71, "lower_mark_eV": -3.4, "upper_mark_eV": -0.3}, "Nb 4d": {"electrons_per_atom": 4.3, "centre_eV": -1.73, "lower_mark_eV": -3.5, "upper_mark_eV": -0.3}, "W 5d": {"electrons_per_atom": 4.9, "centre_eV": -1.87, "lower_mark_eV": -3.4, "upper_mark_eV": -0.5}}, "states_at_the_fermi_level_per_eV_per_atom": 1.16, "mean_states_per_eV_per_atom_in_ranges_from_the_fermi_level": {"−1.5 to 0 eV": 1.4, "−0.3 to 0 eV": 1.48, "0 to 0.3 eV": 1.04, "0 to 1.5 eV": 0.58}, "shares_at_the_fermi_level_percent": {"Nb 4d": 66, "Ta 5d": 12, "W 5d": 8, "the rest": 14}, "states_at_the_fermi_level_per_eV_per_atom_of_its_element": {"Ta 5d": 1.14, "Nb 4d": 1.02, "W 5d": 0.73}}, "structure": {"cell": {"a": 4.636, "b": 6.577, "c": 9.283}, "sites": [["Ta", "2a", 0, 0, 0], ["Nb", "2a", 0, 0, 0.5001], ["Nb", "2b", 0.5, 0, 0.2469], ["Nb", "4d", 0, 0.2456, 0.7498], ["Nb", "4e", 0.5, 0.2474, 0.5001], ["W", "2b", 0.5, 0, 0.7524]], "relaxed_in": "r²SCAN", "starting_structure": "a calculated one from the Alexandria database"}, "ground_state": {"method": "r²SCAN", "program": "our DFT code", "energy_above_hull_meV_per_atom": 24, "magnetic_order": "none"}, "notes_on_the_results": {"notes": ["Within 1.5 eV of the Fermi level the density of states, per eV and atom and averaged over about 0.1 eV, is highest (1.83) at the lower end of that range. Within 1.5 eV of the Fermi level it is lowest (0.35) at +0.95 eV.", "The remaining notes are on the crystal's structure and ground state.", "Another structure of this formula, one from OQMD in space group P4/mmm, lies 5 meV per atom below the crystal."]}, "run_times": {"this_property": ["Our DFT code, r²SCAN single point with density of states (8 atoms, 392 k-points, 2,016-point k-mesh for the density of states): 23 s on 16 vCPUs (AMD EPYC)."]}}